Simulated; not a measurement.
{"formula": "CaLa2Pt", "space_group": "R3m", "property": "Bader charges", "method": {"name": "r²SCAN, with Bader's analysis of the density", "program": "our DFT code", "known_error": "In our tests on over 100 crystals, our DFT code's and VASP's mean charges of an element differed by 0.01 e in the median, and by about 0.3 e at most, in perchlorates, where our DFT code's match a calculation with all the electrons."}, "notes": ["Sites are numbered by element in the order of the structure's list, and are given only where an element's atoms differ by 0.05 e or more.", "A Bader charge is not an oxidation state: in a salt it's usually smaller, and in an alloy it also counts how the atoms share the space.", "Our own script averages the atoms' charges, and gives any maximum of the density on a bond between two like atoms of a non-metal or metalloid to those atoms.", "Electrons between the atoms, as in an electride, count as an atom's unless the density has a maximum there.", "The values leave out spin–orbit coupling.", "The remaining notes are on the crystal's structure and ground state.", "r²SCAN can give a metal moments that are too large, or that the real one lacks, and can choose the wrong order."], "caution": "The crystal's structure or ground state is in some doubt; see the notes after the results.", "structure": {"cell": {"a": 4.186, "c": 30.01}, "sites": [["Ca", "3a", 0, 0, 0], ["La", "3a", 0, 0, 0.2224], ["La", "3a", 0, 0, 0.4459], ["Pt", "3a", 0, 0, 0.8347]], "relaxed_in": "r²SCAN", "starting_structure": "a calculated one from the Alexandria database"}, "values": {"mean_charges_e": {"Ca": 0.44, "La": 0.77, "Pt": -1.98}, "charges_of_unlike_sites_e": {"La1": 0.62, "La2": 0.92}, "mean_basin_volumes_Å3": {"Ca": 38.2, "La": 39.3, "Pt": 35.1}}, "ground_state": {"method": "r²SCAN", "program": "our DFT code", "energy_above_hull_meV_per_atom": 86, "magnetic_order": "ferrimagnetic", "kind_of_order_is_decided_in_this_method": false}, "notes_on_the_results": {"notes": ["The remaining notes are on the crystal's structure and ground state.", "The magnetic order is undecided, since the lowest states are too close to rank with confidence."]}, "run_times": {"this_property": ["Our DFT code, r²SCAN single point with Bader charges (4 atoms, 1,936 k-points, spin-polarised): 6.2 min on 16 vCPUs (Intel Xeon)."]}}